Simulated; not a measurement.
{"formula": "Fe5Ge3", "space_group": "C2/c", "property": "plasma frequency and Fermi velocity", "method": {"name": "r²SCAN", "program": "The DFT code and BoltzTraP2 26.3.1", "known_error": "In our tests on 28 metals, its plasma frequencies missed the measured ones by 13% in the median and were mostly too high, most of all in the magnets Fe and FeSn, at 1.7 and 2.6 times the measured."}, "notes": ["BoltzTraP2 interpolated the bands from 2112 irreducible k-points. The sums over the Fermi surface are at 300 K, without spin–orbit coupling. The plasma frequency is Drude's, unscreened. All electrons are taken to have one mean free path λ, which isn't calculated. Correlations that make electrons heavier are left out.", "These are the figures of the magnetic order that is given, and can change much with that order.", "The remaining notes are on the crystal's structure and ground state.", "r²SCAN puts the magnetic metals Cr, Fe and Co too low in energy beside many of their compounds, so one that has been made can seem unstable, most of all where that element is among its competing phases.", "r²SCAN can give a metal moments that are too large, or that the real one lacks, and can choose the wrong order."], "caution": "The crystal's structure or ground state is in some doubt; see the notes after the results.", "structure": {"cell": {"a": 10.78, "b": 6.905, "c": 6.425, "beta": 119.07}, "sites": [["Fe", "4c", 0.25, 0.25, 0], ["Fe", "8f", 0.0886, 0.2316, 0.1744], ["Fe", "8f", 0.1763, 0.0929, 0.5856], ["Ge", "4e", 0, 0.8925, 0.25], ["Ge", "8f", 0.1378, 0.4399, 0.548]], "relaxed_in": "r²SCAN", "starting_structure": "a guess, made by putting other elements into another crystal's structure, and relaxing or resizing it with learned potentials"}, "values": {"plasma_frequency_eV": 3.59, "rms_fermi_velocity_1e5_m_per_s": 3.63, "resistivity_times_mean_free_path_1e-16_ohm_m2": 17.9, "lowest_plasma_frequency_eV": 3.32, "highest_plasma_frequency_eV": 3.79, "resistivity_times_mean_free_path_along_best_axis_1e-16_ohm_m2": 16.4, "resistivity_times_mean_free_path_along_worst_axis_1e-16_ohm_m2": 19.5, "spin_polarisation_of_current_percent": 72}, "ground_state": {"method": "r²SCAN", "program": "dft", "energy_above_hull_meV_per_atom": 60, "magnetic_order": "ferromagnetic"}, "notes_on_the_results": {"notes": ["The plasma frequency is 3.79 eV at 8° from the normal to the bc plane, 3.65 along b and 3.32 at 8° from c, with a root mean square of 3.59.", "The resistivity times λ is 16.4 × 10⁻¹⁶ Ω m² at 8° from a, 18.3 along b and 19.5 at 8° from the normal to the ab plane, with a harmonic mean of 17.9.", "The mean plasma frequency is 3.33 eV for the majority spin and 1.35 eV for the minority spin, which add in squares. In these sums the two spins have 0.16 and 0.33 states per eV and atom, with root-mean-square velocities of 5.94 and 1.65 × 10⁵ m/s. With one relaxation time, the current's spin polarisation is 72%, in favour of the majority spin.", "The remaining notes are on the crystal's structure and ground state.", "Learned potentials relaxed some other structures of this formula and put them higher, and DFT didn't calculate them, so one may still be lower."]}, "run_times": {"this_property": ["r²SCAN single point with band energies, 15 runs (16 atoms, 448 k-points, spin-polarised): from 54 s (bands at 116 k-points) to 99 s (bands at 302 k-points) on 16 vCPUs (AMD EPYC), summing to 18 min.", "BoltzTraP2, band interpolation and Boltzmann transport, 4 runs (16 atoms): from 10 s (14 bands, 116 irreducible k-points) to 36 s (15 bands, 2,112 irreducible k-points) on 4 vCPUs, summing to 73 s.", "Together these used 5.0 vCPU-hours."]}}